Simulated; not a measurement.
{"formula": "Hf3Zr4Co2", "space_group": "C2/m", "property": "relaxed structure and formation energy", "method": {"name": "r²SCAN", "program": "dft", "known_error": "On alloys and other crystals with few anions or none in our tests, it missed measured formation enthalpies by 0.05 eV per atom and volumes by 1.5% on average. Its competing phases and elements may have used any of our builds. Put on one zero, their energies agreed within 0.13 meV per atom in nine of ten, but about one magnetic run in fifty ended in another state."}, "notes": ["A learned potential took the relaxation's first steps, and DFT finished it. No distortion of lower symmetry was looked for, except any that an order of spins or orbitals brings, so the crystal may be unstable against one.", "The values with spin–orbit coupling rest on a further run, with no atom moved. All the others leave it out.", "The hull is built from a list of measured and predicted phases of these elements, in the same method. Most of those were relaxed by a learned potential and then loosely by DFT, which in a few left the potential's cell as it was.", "In our tests the cohesive energies of 22 transition metals missed by 0.4 eV per atom on average, and a compound carries its elements' errors in proportion.", "The states at the Fermi level are averaged over about 0.1 eV.", "A label such as Hf1 counts that element's sites, in the structure's order.", "The formation energy is relative to hcp Hf, ω-Zr (lower in r²SCAN than its usual form) and ferromagnetic fcc Co (lower in r²SCAN than its usual form).", "Our list of phases has no other structure of this formula, so none was compared.", "r²SCAN puts the magnetic metals Cr, Fe and Co too low in energy beside many of their compounds, so one that has been made can seem unstable, most of all where that element is among its competing phases. In our tests, the formation energies of CoSb, Co₂P, Zr₂Co, HfCo₂, FeGe, FeSi and Cr₃Si lay about 0.1 to 0.2 eV per atom above measured ones, but those of Pt's alloys with Cr or Fe (CrPt₃, FePt, FePt₃ and Fe₃Pt) lay about as far below."], "values": {"formation_energy_eV_per_atom": -0.059, "energy_above_hull_meV_per_atom": 135, "cohesive_energy_eV_per_atom": 5.76, "band_gap_eV": 0.0, "states_at_fermi_level_per_eV_per_atom": 0.94, "unenhanced_sommerfeld_coefficient_mJ_per_K2_per_mol_of_atoms": 2.21, "density_g_per_cm3": 9.14, "volume_Å3_per_atom": 20.55, "magnetic_order": "none", "formation_energy_with_spin_orbit_eV_per_atom": -0.065, "band_gap_with_spin_orbit_eV": 0.0, "states_at_fermi_level_with_spin_orbit_per_eV_per_atom": 0.95, "dimensions_of_bonding": 3, "is_polar": false, "nearest_neighbours_Å": {"Zr–Co": 2.51, "Hf–Co": 2.53, "Hf–Zr": 3.18}, "neighbours": {"Hf1": "4 Co at 2.56 Å, 4 Hf (2 at 3.19 and 2 at 3.21 Å) and 6 Zr (4 at 3.20 and 2 at 3.41 Å)", "Hf2": "2 Co at 2.53 Å (79° apart), 4 Hf (1 at 2.96, 1 at 3.19 and 2 at 3.21 Å) and 6 Zr (2 at 3.18, 2 at 3.26 and 2 at 3.29 Å)", "Zr1": "3 Co (2 at 2.51 and 1 at 3.09 Å, the nearest two 80° apart), 3 Hf (2 at 3.18 and 1 at 3.41 Å) and 7 Zr at 3.21 to 3.46 Å", "Zr2": "6 Hf (2 at 3.20, 2 at 3.26 and 2 at 3.29 Å), 5 Zr (2 at 3.21, 1 at 3.26 and 2 at 3.46 Å) and 1 Co at 3.33 Å", "Co": "4 Zr (2 at 2.51, 1 at 3.09 and 1 at 3.33 Å), 4 Hf (2 at 2.53 and 2 at 2.56 Å) and 2 Co at 3.21 Å"}, "lowest_mixture_of_other_formulas": [{"formula": "HfCo", "space_group": "Pm-3m", "share_of_atoms": 0.444, "formation_energy_eV_per_atom": -0.412, "structure_is_from": "the Materials Project"}, {"formula": "HfZr2", "space_group": "P6/mmm", "share_of_atoms": 0.333, "formation_energy_eV_per_atom": -0.03, "structure_is_from": "OQMD"}, {"formula": "Zr", "share_of_atoms": 0.222}], "energy_above_that_mixture_meV_per_atom": 135}, "structure": {"cell": {"a": 16.157, "b": 3.214, "c": 7.982, "beta": 116.86}, "sites": [["Hf", "2a", 0, 0, 0], ["Hf", "4i", 0.0761, 0, 0.694], ["Zr", "4i", 0.2353, 0, 0.1747], ["Zr", "4i", 0.3844, 0, 0.6182], ["Co", "4i", 0.386, 0, 0.0365]], "relaxed_in": "r²SCAN", "before_relaxation": {"source": "a calculated one from the Alexandria database", "space_group": "C2/m", "cell": {"a": 16.133, "b": 3.23, "c": 7.973, "beta": 116.58}, "sites": [["Hf", "2a", 0, 0, 0], ["Hf", "4i", 0.0774, 0, 0.691], ["Zr", "4i", 0.2364, 0, 0.1748], ["Zr", "4i", 0.3835, 0, 0.6187], ["Co", "4i", 0.3877, 0, 0.0398]]}}, "notes_on_the_results": {"notes": ["No lower state came from starting with parallel or opposed spins."]}, "run_times": {"relaxation_and_ground_state": ["The learned potential PET-OMat, first guess at the structure, which DFT may not use (9 atoms): 9 s on 4 vCPUs (AMD EPYC).", "r²SCAN single point, 4 runs (9 atoms): from 15 s (60 k-points, spin-polarised) to 53 s (288 k-points, light settings) on 4 vCPUs, summing to 2.3 min.", "r²SCAN single point, 14 runs: from 9 s (9 atoms, 240 k-points, spin-polarised, light settings) to 93 s (18 atoms, 144 k-points, spin-polarised, light settings) on 16 vCPUs, summing to 8.9 min.", "r²SCAN relaxation (9 atoms, 225 k-points, 6 steps): 14 s on 16 vCPUs (AMD EPYC).", "r²SCAN single point with band energies (9 atoms, 240 k-points, bands at 325 k-points): 36 s on 16 vCPUs (Intel Xeon).", "r²SCAN single point with density of states (9 atoms, 96 k-points, 768-point k-mesh for the density of states): 20 s on 16 vCPUs (Intel Xeon).", "r²SCAN+SOC single point with density of states (9 atoms, 96 k-points, 768-point k-mesh for the density of states): 72 s on 16 vCPUs (Intel Xeon).", "Together these used 3.2 vCPU-hours."]}}